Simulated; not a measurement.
{"what": "the N 1s XPS line, atom by atom", "series": ["the N 1s line in this stack, by the atom's bonds and depth, with typical atoms of the commonest and the most unlike bondings"], "stack": "nitrided GeO₂ on Ge(001)", "model": "The clean cell has 193 atoms and is 11.4 × 11.4 Å in the plane. It repeats 17 Å of Ge and 11 Å of amorphous GeO₂, with no vacuum. In the plane the Ge has r²SCAN's lattice constant (a = 5.677 Å). The film is one small, fully bonded network of about 3.6 g/cm³, which stands in for the glass. It has five N atoms near interface 1 and three near interface 2, but its band edges and permittivity are taken as the pure oxide's. The channel's atoms with one, two and three bonds to O or N number 1, 7 and 0 at interface 1, and 4, 3 and 1 at interface 2. The cell is one of 48 networks that were annealed by switching bonds under a model of springs, with four H atoms on chosen sorts of site. The learned potential PET-MAD relaxed the lowest, and r²SCAN chose among eight for a low energy, a clean gap, a small field in the channel and a usual density. The cell was aged until 47 anneals and pushes with PET-MAD proposed nothing that r²SCAN put 0.01 eV lower. r²SCAN then relaxed its atoms and its period. A real interface has many local structures, and this is only one.", "method": "XPS binding energies by ΔSCF in VASP 6.6.1, with plane waves to 420 eV and PAW potentials, in the screened hybrid HSE06, the meta-GGA r²SCAN and the GGA PBEsol, each self-consistent. A binding energy is the total energy with one core electron taken from one atom, less the ground state's, with the atoms held. The valence electrons relax about the hole. The hole is spherical and has no spin, and the other core electrons are frozen, so there are no multiplets, spin–orbit splittings, satellites or widths. The structures were relaxed beforehand in our DFT code's HSE06. The runs have the one k-point (¼, ¼, ¼). The electron leaves the cell, and the hole's periodic images are removed by this study's own solution of Komsa and Pasquarello's model, with the layers' calculated optical permittivities. That leaves a lone hole at its nearest interface, with the thick layer on each side going on for ever, and with any layer of under 8.5 Å between them as it is. No layer has free carriers. The PAW files are Ge_d_GW, H, N and O. VASP's warning from BRMIX comes once, as a charged cell's run starts from neutral atoms' densities, and is harmless there. Where mixing didn't settle, a run went on by direct minimisation, and any error from FEXCP is that first try's.", "known_errors": "Against measurements, this study's HSE06 values (r²SCAN's at metals) were off on average by 0.32 eV (28.4%) in 55 shifts of atoms at interfaces or defects (with the right sign in 50 of the 51 of 0.3 eV or more), 0.33 eV (12.1%) in 16 shifts between layers (with the right sign in 16 of the 16 of 0.3 eV or more) and 0.42 eV (42% of a typical shift of 1 eV) in 38 lines counted from another element's or from a metal's Fermi level. Our marks are 25% with nine right signs in ten for each of the first two groups, and 0.5 eV for the third. By those, the first misses. Without GeO₂'s values, whose miss led us to change Ge's PAW file, the first group was 0.29 eV (26.6%) off, and the first misses. 49 more measured values have no calculated one. A measured peak's assignment to a bonding is itself often inferred, and some were measured on another shell, as Ga's and Ge's 3d. As a test of the frozen core, HSE06's shifts between gas molecules were set against all-electron ΔSCF in PySCF: N 1s was, on average over 5 shifts, 0.07 eV (2%) off. In r²SCAN, a cell of twice the area moved six shifts in three clean stacks by up to 0.04 eV (4% of a shift of 1 eV), and a 4 × 4 mesh of k-points by up to 0.01. A shift between two layers includes this model's interface dipole. Its error can only be judged from the band offsets, which have the functional's own error too.", "conventions": "Each binding energy is calculated as a difference from the same line in a gas, and put on an absolute scale by the measured N 1s at 405.56 eV in NH₃ (as given in Huang, J. Chem. Theory Comput., 20, 7990, 2024). A shift uses no measured value. The valence edge of Ge is its bulk's, at the layer's middle in the clean stack, in each functional's own bands, and a crystal's includes spin–orbit coupling. Its distance from this cell's last filled level is our DFT code's, with r²SCAN's for PBEsol. A measurement from the Fermi level is higher by that level's height over the edge. An IAO charge is an atom's charge in our DFT code's intrinsic atomic orbitals, in HSE06, without the hole. Atoms keep their numbers in the clean stack. A depth counts from the plane that divides two layers, which an interface's own atoms can lie on either side of. Both interfaces are Ge(001) under nitrided GeO₂.", "atoms_with_a_hole": [{"atom": "N100", "place": "0.7 Å into the amorphous GeO₂ from interface 1", "bonds_angstrom": {"Ge132": 1.839, "Ge124": 1.841, "Ge90": 1.889}, "bond_angles_degrees": [116, 121, 123], "iao_charge": -0.96, "N 1s binding energy from the valence edge of Ge, eV": {"HSE06": 397.6, "r²SCAN": 397.7, "PBEsol": 398.0}}, {"atom": "N107", "place": "2.4 Å into the amorphous GeO₂ from interface 2", "bonds_angstrom": {"H108": 1.01, "Ge112": 1.791, "Ge134": 1.799}, "bond_angles_degrees": [115, 117, 125], "iao_charge": -0.98, "N 1s binding energy from the valence edge of Ge, eV": {"HSE06": 397.86, "r²SCAN": 398.01, "PBEsol": 398.24}}], "median minutes for one hole on 32 CPUs, with each functional starting from the last one's orbitals": {"PBEsol": 7.4, "r²SCAN": 8.9, "HSE06": 54.7}, "run_times": ["single points of the ground state in VASP, in PBEsol, then r²SCAN, then HSE06 (193 atoms): 5,339 s on 32 vCPUs (AMD EPYC).", "single points with a core hole in VASP, in PBEsol, then r²SCAN, then HSE06, 2 runs (193 atoms): 3,942 to 4,590 s each on 32 vCPUs (AMD EPYC)."]}